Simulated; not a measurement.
{"formula": "Zr5Zn2Sb", "space_group": "I4/mcm", "property": "electric field gradients and quadrupole couplings", "method": {"name": "r²SCAN", "program": "dft", "known_error": "In our tests on 74 crystals, none a known magnet or with a U, 83 quadrupole couplings lay typically 10% from the measured ones, but small ones can be far off, and in four salts with nearly degenerate d orbitals Fe's Mössbauer splittings were mostly 1.6 to 3 times too large."}, "notes": ["The gradients are for atoms at rest. Vzz is the tensor's principal value of largest size. A coupling is the size of eQVzz/h, for the isotope's tabulated quadrupole moment Q (Stone, IAEA, INDC(NDS)-0833, 2021). A site's number counts its element's sites in the structure's order.", "Spin–orbit coupling is left out, which can move the gradients at and beside Sb. In our tests it moved some heavy elements' by next to nothing, and Bi's in Bi₂Se₃ by over half.", "The gradients are those of the magnetic state, whose order, uneven filling of the orbitals or slight distortion can give a site a gradient or an asymmetry that the structure's symmetry forbids. Where it makes a site's atoms differ, the largest is given. An NQR line leaves out the hyperfine field of that order, which would split it.", "The remaining notes are on the crystal's structure and ground state.", "r²SCAN can give a metal moments that are too large, or that the real one lacks, and can choose the wrong order."], "caution": "Some of these results are doubtful; see the notes after them.", "values": {"sites": {"Zr1": {"Vzz_1e21_V_per_m2": 11.6, "asymmetry": 0.0, "isotope": "91Zr", "quadrupole_coupling_size_MHz": 49.4, "highest_NQR_line_MHz": 14.8}, "Zr2": {"Vzz_1e21_V_per_m2": 3.63, "asymmetry": 0.25, "isotope": "91Zr", "quadrupole_coupling_size_MHz": 15.5, "highest_NQR_line_MHz": 4.59}, "Zn": {"Vzz_1e21_V_per_m2": 1.88, "asymmetry": 0.92, "isotope": "67Zn", "quadrupole_coupling_size_MHz": 5.55, "highest_NQR_line_MHz": 1.49}, "Sb": {"Vzz_1e21_V_per_m2": 4.82, "asymmetry": 0.0, "Vzz_axis": "along c (towards a neighbouring Zr)", "isotope": "121Sb", "quadrupole_coupling_size_MHz": 63.3, "highest_NQR_line_MHz": 19.0}}}, "structure": {"cell": {"a": 7.253, "c": 12.768}, "sites": [["Zr", "4c", 0, 0, 0], ["Zr", "16l", 0.1634, 0.6634, 0.1477], ["Zn", "8h", 0.3713, 0.8713, 0], ["Sb", "4a", 0, 0, 0.25]], "relaxed_in": "r²SCAN", "starting_structure": "a calculated one from the Alexandria database"}, "ground_state": {"method": "r²SCAN", "program": "dft", "energy_above_hull_meV_per_atom": 51, "magnetic_order": "ferromagnetic"}, "notes_on_the_results": {"notes": ["By Löwdin's projections, Sb's p orbital along the axis of Vzz holds 1.26 electrons, and the two across it 1.29 each on average. These counts move charge from anions to cations, so they compare only between sites with like neighbours, and to about 0.03 electron. In our tests an imbalance of under 0.2 electron followed the gradient poorly.", "At Zr1, Zr2 and Zn, a coarser mesh of k-points may change the gradient by up to a quarter, or by 0.04 × 10²¹ V/m² where it is small.", "Where the asymmetry is near 1, Vzz's sign and axis say little."]}, "run_times": {"this_property": ["r²SCAN single point with electric field gradients, 2 runs (16 atoms, spin-polarised): 26 s (245 k-points) and 1.8 min (600 k-points) on 16 vCPUs.", "r²SCAN single point (16 atoms, 256 k-points, spin-polarised): 61 s on 16 vCPUs (Intel Xeon).", "Together these used 51 vCPU-minutes."]}}